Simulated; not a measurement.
{"formula": "NbMo2O6", "space_group": "P4_2nm", "property": "refractive index and optical absorption", "method": {"name": "r²SCAN+U by independent particles, moved to HSE06's gap, without excitons, local fields, phonons or spin–orbit coupling", "program": "dft", "known_error": "We have no test on magnets, and in our tests on 54 other crystals with direct gaps over 1.2 eV, it missed the refractive index measured below the gap by 3% on average."}, "notes": ["Those differ slightly, which adds to the error of any difference between the runs, and can by itself fail a check.", "In a magnet one shift for all transitions is crude, and those within an ion's own shell, which colour many such crystals, are missing.", "The onsets share the error of HSE06's gap. In our one test on a magnet of a 4d or 5d metal HSE06's gap was about 2 eV wider than the measured one, and in 44 magnetic insulators of 3d metals it missed by 0.7 eV on average.", "The remaining notes are on the crystal's structure and ground state.", "The gap in r²SCAN+U may be too narrow, but a U on Mo or W can also open a gap in a crystal that is really a metal.", "r²SCAN+U can choose the wrong magnetic order, or give one to a crystal that really has none.", "With a U, an order of the d orbitals can distort a crystal far more than it really does."], "caution": "Some of these results are doubtful; see the notes after them.", "values": {"refractive_index_at_long_wavelengths": 2.76, "electronic_permittivity": 7.63, "refractive_index_at_589_nm": 1.8, "refractive_index_at_589_nm_by_polarisation": {"across c": 1.46, "along c": 2.49}, "birefringence_at_long_wavelengths": 0.15, "birefringence_at_589_nm": 1.036, "abbe_number": null, "onset_of_direct_absorption_at_1_per_μm_eV": 1.25, "onset_above_band_gap_eV": 0.27, "onset_of_direct_absorption_at_10_per_μm_eV": 1.49, "direct_absorption_at_589_nm_per_μm": 7.7, "efficiency_of_an_ideal_solar_cell_0.5_μm_thick_by_direct_absorption_percent": 23.6}, "structure": {"cell": {"a": 4.763, "c": 9.39}, "sites": [["Nb", "2a", 0, 0, 0], ["Mo", "2a", 0, 0, 0.3327], ["Mo", "2a", 0, 0, 0.6638], ["O", "4c", 0.1903, 0.1903, 0.1585], ["O", "4c", 0.2019, 0.2019, 0.8383], ["O", "4c", 0.2058, 0.2058, 0.4926]], "relaxed_in": "r²SCAN+U (U = 2.7 eV on Mo)", "starting_structure": "a calculated one from the Alexandria database"}, "ground_state": {"method": "r²SCAN+U", "program": "dft", "energy_above_hull_meV_per_atom": 10, "magnetic_order": "antiferromagnetic"}, "notes_on_the_results": {"notes": ["Every transition is moved up by 0.21 eV, which makes the least direct gap 1.25 eV, as in HSE06. The band gap in HSE06 is 0.98 eV, and without phonons nothing is absorbed between the two.", "The transition across r²SCAN+U's least direct gap, at R, is weak: its Kane energy 2|p|²/m is 0.11 eV, as a mean over polarisations (0.17 across c and 0.00 along c). No transition at that point up to 3.0 eV higher has a mean Kane energy of 1 eV.", "The polarisations' onsets lie close together: their spread, from where one reaches 1 per μm to where all do, is 0.02 eV.", "Up to 8 eV, the mean ε₂, smoothed, has 5 peaks, of which the lowest in energy and the most prominent are 4.5 at 1.5 eV, 4.2 at 2.0 eV, 4.2 at 3.2 eV and 6.2 at 5.4 eV.", "Light of 589 nm lies above the direct gap, so the index there is the real part of a complex one, which we haven't tested and which can change fast with the wavelength. The mean index doesn't rise from 656 nm to 486, where it is 2.82 and 2.56, so it has no Abbe number.", "The mean indices, the absorption, its onsets and the efficiency are from n and k averaged over the three principal polarisations, whose permittivities are the eigenvalues of the complex tensor. The electronic permittivity is the mean of those eigenvalues in the static limit, and so needn't be the mean index squared. At 589 nm the three polarisations have indices of 1.46, 1.46 and 2.49, and coefficients 4πk/λ of 9.7, 9.7 and 3.6 per μm. Where the polarisations differ much, a real film or powder can be far from their mean, depending on its grains' size and orientation.", "Sunlight (AM1.5G) offers 49.3 mA/cm² above the band gap of 0.98 eV, of which a film 500 nm thick on a mirror, with no reflection at its front, absorbs 37.5 by direct transitions. With only the radiative loss of a perfect absorber with that gap, a film's efficiency would be 23.6%.", "HSE06 can hold up moments and open a false gap in a compound of a 4d or 5d metal that is really a metal, as many ruthenates and molybdates are.", "The remaining notes are on the crystal's structure and ground state.", "The crystal's relaxation began in space group P4_2/mnm with 18 atoms in the primitive cell, and didn't keep that symmetry.", "A U works against bonds between atoms of Mo or W, and favours moments in their place: in our tests with r²SCAN, it removed the pairs of MoO₂'s measured structure, and took the real La₂Mo₂O₇ from 9 to 67 meV per atom above the hull. Here such atoms have moments and lie near enough to bond, so those moments, the structure and any gap may be false, and the crystal may seem more stable than it is."]}, "run_times": {"this_property": ["HSE06 single point with band energies (18 atoms, 75 k-points, bands at 5 k-points, spin-polarised): 87 s on 16 vCPUs (AMD EPYC).", "PBEsol+U single point, 2 runs (18 atoms, 18 k-points, spin-polarised): 13 to 14 s each on 4 vCPUs (AMD EPYC).", "PBEsol+U search for the lowest filling of the orbitals (18 atoms, 18 k-points, spin-polarised, light settings): 69 s on 4 vCPUs (AMD EPYC).", "HSE06 single point with band energies (18 atoms, 75 k-points, bands at 5 k-points, spin-polarised): 4.5 min on 16 vCPUs (AMD EPYC).", "r²SCAN+U single point with independent-particle optics, 2 runs (18 atoms, 192 k-points, spin-polarised): 44 s (1 k-point for the optics, 53 empty bands) and 16 min (79 empty bands) on 16 vCPUs (AMD EPYC).", "Together these used 6.2 vCPU-hours."]}}